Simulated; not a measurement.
{"formula": "LiIn2NpCl6", "space_group": "C2/m", "property": "magnetic ground state among collinear orders", "method": {"name": "r²SCAN+rVV10", "program": "dft", "known_error": "On compounds of Ce, Yb and the actinides in our tests, it told rightly whether a magnet has a net moment or is an antiferromagnet in 29 of 41, and gave moments to 30 of 43 that have no magnetic order."}, "notes": ["The moments are spins alone, and a site's is that within a sphere whose radius is about 0.4 of its atom's shortest bond.", "The values with spin–orbit coupling rest on a further run, with no atom moved and the spins started along c. All the others leave it out. A small change in an actinide's spin doesn't show that the coupling matters little.", "A partly filled 5f shell has several states in r²SCAN, and a calculation can end in one that is up to 0.1 eV per atom above the lowest, with another gap and another ranking of the magnetic orders.", "The moments on neptunium are the spins alone, without the orbital moment, which opposes the spin and is usually as large or larger. The real moments on neptunium, and their order, may be quite different, or they may vanish.", "r²SCAN puts the filled 5f levels of neptunium too high and the empty ones too low, so the real gap may be much wider than r²SCAN's, as it was by 1.5 to 2 eV in our tests of three dioxides.", "With spin–orbit coupling a gap in r²SCAN+rVV10 is usually too narrow, so it needn't be nearer the real one than the gap without."], "caution": "Some of these results are doubtful; see the notes after them.", "values": {"magnetic_order": "ferromagnetic", "kind_of_order_is_decided_in_this_method": false, "net_moment_μB_per_formula_unit": 4.0, "magnetisation_T": 0.17, "site_moments_μB": {"Np": 3.66}, "with_spin_orbit": {"sizes_of_spin_moments_μB": {"Np": 3.53}, "net_spin_moment_μB_per_formula_unit": 3.88}, "without_it_on_the_same_k_points": {"sizes_of_spin_moments_μB": {"Np": 3.66}, "net_spin_moment_μB_per_formula_unit": 4.0}, "list_of_orders": [{"order": "spins opposed in half of the Np–Np pairs at 7.20 Å, half at 7.30 Å and none at 7.43 Å", "energy_meV_per_magnetic_atom": -285}, {"order": "spins opposed in half of the Np–Np pairs at 7.20 Å, half at 7.30 Å and all at 7.43 Å", "energy_meV_per_magnetic_atom": -285}, {"order": "spins opposed in all of the Np–Np pairs at 7.20 Å, all at 7.30 Å and none at 7.43 Å", "energy_meV_per_magnetic_atom": -284}, {"order": "parallel spins", "energy_meV_per_magnetic_atom": 0}]}, "structure": {"cell": {"a": 12.348, "b": 7.167, "c": 7.509, "beta": 124.97}, "sites": [["Li", "2a", 0, 0, 0], ["In", "4i", 0.264, 0, 0.7886], ["Np", "2d", 0, 0.5, 0.5], ["Cl", "4i", 0.2373, 0, 0.3207], ["Cl", "8j", 0.0535, 0.2457, 0.813]], "relaxed_in": "r²SCAN+rVV10", "starting_structure": "a calculated one from the Alexandria database"}, "ground_state": {"method": "r²SCAN+rVV10", "program": "dft", "energy_above_hull_meV_per_atom": 63}, "notes_on_the_results": {"notes": ["By their coarse meshes of k-points, the list's energies can be several meV off.", "The magnetic order is undecided, since the lowest states are too close to rank with confidence. One of them has opposed spins and no net moment, and the values are for another.", "This is the lowest state found from six collinear starts. The list's distances and energies, per Np, are from rougher runs with fewer k-points, on the structure to which parallel spins first relaxed. With the two compared states relaxed and with the full k-points, the best other state lies within 0.1 meV per Np of it. The list leaves out further states, from +25 up.", "The rougher runs and the final ones disagree by far more than their k-points explain, so they probably reached different fillings of the orbitals. So the differences from parallel spins in the list aren't couplings of the spins, and the order is in doubt."]}}